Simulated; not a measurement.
{"formula": "TlCaO2Br", "space_group": "P2_1/m", "property": "effective masses", "method": {"name": "r²SCAN without spin–orbit coupling or phonons, as the bare bands' conductivity masses, averaged over each edge's carriers at 300 K", "program": "The DFT code and BoltzTraP2 26.3.1", "known_error": "In our tests against HSE06 with spin–orbit coupling, r²SCAN's mean masses were 8% off for the electrons of 12 semiconductors and 13% off for the holes of nine, which were mostly too light."}, "notes": ["A carrier's mass is the harmonic mean over directions.", "The distance to the next band is the least at one k-point, among the states within 0.1 eV of the edge.", "Coordinates of k are in the reciprocal axes of the conventional cell.", "The remaining notes are on the crystal's structure and ground state.", "The gap in r²SCAN is typically 20 to 30% too narrow, by our tests."], "values": {"electron_mass_mₑ": 0.57, "electron_masses_by_direction_mₑ": {"at 8° from [101]": 0.47, "along b": 0.63, "at 3° from [10−1]": 0.64}, "electron_density_of_states_mass_mₑ": 0.55, "effective_density_of_conduction_states_at_300_K_per_cm3": 1e+19, "conduction_bottom_at": "Γ", "distance_to_the_next_conduction_band_eV": 1.4, "hole_mass_mₑ": 2.7, "hole_masses_by_direction_mₑ": {"along b": 1.8, "at 2° from [101]": 3.1, "at 9° from [10−1]": 4.2}, "hole_density_of_states_mass_mₑ": 4.0, "effective_density_of_valence_states_at_300_K_per_cm3": 2e+20, "valence_top_at": "near k = (0, 0.42, 0)", "distance_to_the_next_valence_band_eV": 0.0}, "structure": {"cell": {"a": 6.595, "b": 4.226, "c": 8.05, "beta": 91.43}, "sites": [["Tl", "2e", 0.0711, 0.25, 0.1465], ["Ca", "2e", 0.1901, 0.25, 0.6038], ["Br", "2e", 0.4692, 0.25, 0.2883], ["O", "2e", 0.0804, 0.25, 0.8866], ["O", "2e", 0.9616, 0.25, 0.3842]], "relaxed_in": "r²SCAN", "starting_structure": "a calculated one from the Alexandria database"}, "ground_state": {"method": "r²SCAN", "program": "dft", "energy_above_hull_meV_per_atom": 24, "magnetic_order": "none"}, "run_times": {"this_property": ["r²SCAN single point with band energies, 3 runs (10 atoms, 48 k-points): from 9 s (bands at 1 k-point) to 28 s (bands at 72 k-points) on 4 vCPUs (Intel Xeon), summing to 55 s.", "r²SCAN single point with band energies, 4 runs (10 atoms, 48 k-points): from 6 s (bands at 291 k-points) to 20 s (bands at 320 k-points) on 16 vCPUs, summing to 53 s.", "BoltzTraP2, band interpolation and Boltzmann transport (10 atoms, 5 bands, 650 irreducible k-points): 29 s on 4 vCPUs (Intel Xeon).", "Together these used 20 vCPU-minutes."]}}